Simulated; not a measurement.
{"formula": "Ba2RhPtGa6", "space_group": "R-3m", "property": "optical response and colour of a metal", "method": {"name": "r²SCAN", "program": "dft", "known_error": "In our tests on 21 metals, its reflectance near 633 nm missed the measured one by 4 percentage points in the median, but by 19 to 28 in copper, TiN and AuAl₂, and in an earlier test by 38 in VN."}, "notes": ["The spectrum is that of independent particles, without local fields or spin–orbit coupling. The free electrons' damping isn't calculated, but taken as 0.1 eV. The transitions between bands are smeared by 0.1 eV, and their lifetimes, which would smooth peaks and dips, are left out.", "A reflectance is a flat surface's at normal incidence, and the colour is that of its mirror reflection in daylight. They and ε are means over polarisations. The film is free-standing and has that mean ε, and the sunlight is AM1.5G. The sphere is far smaller than the wavelength, and a value for a range is a mean over photon energy. The dip is the lowest clear local minimum from 390 to 750 nm, and its place is only rough.", "The lowest plasmon is taken as the first energy at which ε₁ rises through zero with an ε₂ under 2, or under 5 if that zero is sharp. The strongest peak of energy loss can lie far higher. Over 8 eV ε₁ often grazes zero, so the plasmon can be many eV wide, and another zero could have counted. Its energy hasn't been tested against measurement."], "values": {"unscreened_plasma_energy_of_free_electrons_eV": 2.39, "least_unscreened_plasma_energy_over_polarisations_eV": 2.28, "polarisation_of_plasmon_and_onset": "none, as they are those of the mean ε", "lowest_plasmon_eV": 11.94, "interband_onset_eV": null, "reflectance_percent": {"450 nm": 54, "550 nm": 58, "633 nm": 53, "650 nm": 53}, "permittivity_at_633_nm": {"ε1": 2.4, "ε2": 20}, "dip_in_reflectance": {"wavelength_nm": 630, "reflectance_percent": 53}, "interband_ε2": {"0.5 eV": 48, "0.75 eV": 42, "1 eV": 31, "1.25 eV": 28, "1.5 eV": 28, "2 eV": 20, "3 eV": 13, "5 eV": 5.9}, "colour_CIELAB": {"L*": 80, "a*": -3, "b*": 3, "C*": 4}, "sunlight_absorbed_by_an_opaque_piece_percent": 44, "daylight_through_a_10_nm_film_percent": 21, "width_of_hyperbolic_range_eV": 0.0, "absorption_of_a_small_sphere_in_water_um2_per_um3": {"400 to 700 nm": 15, "700 to 1350 nm": 4.6}, "mean_interband_ε2_from_800_to_2500_nm": 34}, "structure": {"cell": {"a": 6.575, "c": 17.759}, "sites": [["Ba", "6c", 0, 0, 0.2062], ["Rh", "3a", 0, 0, 0], ["Pt", "3b", 0, 0, 0.5], ["Ga", "18h", 0.1347, 0.8653, 0.6158]], "relaxed_in": "r²SCAN", "starting_structure": "a calculated one from the Alexandria database"}, "ground_state": {"method": "r²SCAN", "program": "dft", "energy_above_hull_meV_per_atom": 28, "magnetic_order": "none"}, "notes_on_the_results": {"notes": ["The free electrons' plasma energy is 2.39 eV (2.4 across c and 2.3 along c). The mean ε₁ first rises through zero at 0.33 eV, but with an ε₂ of 70 that is too damped to count as a plasmon. The lowest zero that is sharp, or has little loss, is the plasmon at 11.94 eV.", "The mean ε₂ of the transitions between bands is already over 1 at 0.3 eV, the lowest energy that is looked at, so no onset is given. A clear window, in which it stays under 1 just above the plasmon, is looked for only where the plasmon lies under 5 eV.", "At 633 nm, by axis, ε is 7.1 + 18i across c and −7.0 + 23i along c. Depending on the polarisation, it reflects 48% across c and 62% along c, a contrast of 14 points.", "The absorption of a small sphere of it in water has no strong, clear peak between 0.5 and 5 eV, but rises to 82 μm² per μm³ by 5 eV. The sphere's plasmon needs ε₁ near −3.5 and a small ε₂.", "From 1.55 eV to 2.30 eV, ε₁ is negative for one polarisation and positive for another, and that is the widest of several such stretches. But to count as hyperbolic it has to be larger in size than ε₂ in both, and no such range is 0.05 eV wide. Within that stretch it comes nearest at 2.07 eV, where ε is 8.2 + 22i across c and −8.1 + 21i along c."]}, "run_times": {"this_property": ["r²SCAN single point with independent-particle optics (10 atoms, 320 k-points, 150 bands, k·p interpolation between the k-points): 96 s on 4 vCPUs (AMD EPYC)."]}}